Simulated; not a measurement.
{"formula": "Ti3W(PO4)6", "space_group": "R3", "property": "band gap", "method": {"name": "HSE06, without phonons or spin–orbit coupling, but for the values that name the coupling", "program": "dft", "known_error": "In our tests on 25 oxides of early transition metals to which it gave 2 to 4 eV, HSE06 missed the measured gap, mostly an edge of absorption, by 0.4 eV on average, and was usually too wide."}, "notes": ["HSE06's band edges were sought on its k-mesh, at points where the ground state's bands lie at or near their edges, and where its own levels pointed to a narrower gap. So a place that symmetry doesn't fix is usually taken from those bands, and is only rough.", "The change that spin–orbit coupling makes to the gap is from HSE06 made self-consistent with it.", "Coordinates of k are in the reciprocal axes of the conventional cell."], "structure": {"cell": {"a": 8.517, "c": 21.923}, "sites": [["Ti", "3a", 0, 0, 0], ["Ti", "3a", 0, 0, 0.2187], ["Ti", "3a", 0, 0, 0.5019], ["W", "3a", 0, 0, 0.7184], ["P", "9b", 0.0005, 0.7229, 0.1106], ["P", "9b", 0.0009, 0.2849, 0.6078], ["O", "9b", 0.0159, 0.8235, 0.0522], ["O", "9b", 0.0147, 0.8263, 0.7671], ["O", "9b", 0.0477, 0.2029, 0.5546], ["O", "9b", 0.0569, 0.2095, 0.267], ["O", "9b", 0.1528, 0.4776, 0.6178], ["O", "9b", 0.1607, 0.478, 0.3336], ["O", "9b", 0.1711, 0.7119, 0.1207], ["O", "9b", 0.1809, 0.7215, 0.8319]], "relaxed_in": "r²SCAN", "starting_structure": "a calculated one from the Materials Project"}, "values": {"band_gap_eV": 3.95, "gap_type": "indirect", "valence_top_at": "near k = (0, 0.27, 0.33)", "conduction_bottom_at": "zone-boundary point k = (0, 0, 1.5)", "least_direct_gap_eV": 3.99, "least_direct_gap_at": "zone-boundary point k = (0, 0, 1.5)", "band_gap_with_spin_orbit_eV": 3.86, "gap_type_with_spin_orbit": "direct, or nearly so", "least_direct_gap_with_spin_orbit_eV": 3.86}, "ground_state": {"method": "r²SCAN", "program": "dft", "energy_above_hull_meV_per_atom": 2, "band_gap_eV": 2.89, "band_gap_with_spin_orbit_eV": 2.8, "magnetic_order": "none"}, "run_times": {"this_property": ["HSE06 single point with band energies, 2 runs (34 atoms): 33 s (2×2×2 k-mesh, bands at 2 k-points) and 89 s (3×3×3 k-mesh, bands at 5 k-points) on 16 vCPUs (AMD EPYC).", "HSE06+SOC single point with band energies (34 atoms, 2×2×2 k-mesh, bands at 2 k-points): 2.7 min on 32 vCPUs (AMD EPYC).", "Together these used 2.0 vCPU-hours."]}}